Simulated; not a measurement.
{"formula": "Al3Si", "space_group": "Pm-3m", "property": "orbital make-up of the electronic states", "method": {"name": "r²SCAN, with Löwdin's projections of the states", "program": "our DFT code", "known_error": "In our tests on 61 crystals, our DFT code and VASP agreed within 0.05 eV on a centre and 1 point on a share nine times in ten, but another choice of orbitals often changes a share by 10 to 60% of itself, and typically moves a centre by 0.1 eV, or by 0.3 for an early metal's d and 0.7 for a metal's p."}, "notes": ["Our DFT code projects the states on free atoms' orbitals, made orthogonal by Löwdin's method, and our own script averages over energy, so counts and shares are approximate.", "A shell's centre is the mean energy of the middle 80% of its filled states, over all its element's atoms, and its marks are the means around their 10% and 90% points. Its count includes its share of the bonds, so a formally empty shell has one too.", "Energies are from the Fermi level, and states are counted down to −17 eV. A shell may have gaps between its marks, so its centre is a mean and needn't be a level. Weight in a distant band can pull a mark far out, and the centre too.", "Densities of states are of both spins, and are converged to about 5%, except beside narrow peaks and in dips. Those at the Fermi level are averaged over about 0.1 eV, so beside a steep edge they take in its tail.", "The rest of the states lies in shells that aren't named, such as most elements' outer s, or in no orbital, as between the atoms."], "values": {"filled_shells": {"Al 3p": {"electrons_per_atom": 2.0, "centre_eV": -5.17, "lower_mark_eV": -10.5, "upper_mark_eV": -0.9}, "Si 3p": {"electrons_per_atom": 2.7, "centre_eV": -4.54, "lower_mark_eV": -8.6, "upper_mark_eV": -1.3}}, "states_at_the_fermi_level_per_eV_per_atom": 0.36, "mean_states_per_eV_per_atom_in_ranges_from_the_fermi_level": {"−1.5 to 0 eV": 0.35, "−0.3 to 0 eV": 0.38, "0 to 0.3 eV": 0.39, "0 to 1.5 eV": 0.4}, "shares_at_the_fermi_level_percent": {"Al 3p": 50, "Si 3p": 13, "the rest": 38}, "states_at_the_fermi_level_per_eV_per_atom_of_its_element": {"Al 3p": 0.24, "Si 3p": 0.19}}, "structure": {"cell": {"a": 3.943}, "sites": [["Al", "3c", 0, 0.5, 0.5], ["Si", "1a", 0, 0, 0]], "relaxed_in": "r²SCAN", "starting_structure": "a calculated one from the Alexandria database"}, "ground_state": {"method": "r²SCAN", "program": "our DFT code", "energy_above_hull_meV_per_atom": 155, "magnetic_order": "none"}, "notes_on_the_results": {"notes": ["Within 1.5 eV of the Fermi level the density of states, per eV and atom and averaged over about 0.1 eV, is highest (0.45) at +0.50 eV. Within 1.5 eV of the Fermi level it is lowest (0.29) at −1.25 eV."]}, "run_times": {"this_property": ["Our DFT code, r²SCAN single point with density of states (4 atoms, 9×9×9 k-mesh, 17×17×17 k-mesh for the density of states): 5 s on 4 vCPUs (AMD EPYC)."]}}